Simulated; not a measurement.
{"formula": "Bi2CdS4", "space_group": "C2/m", "property": "relaxed structure and ground state", "method": {"name": "vdW-DF3-opt2", "program": "VASP 6.6.1", "in_general": "The crystal is relaxed with density functional theory in VASP, a plane-wave PAW code, using vdW-DF3-opt2, a nonlocal van der Waals functional, with spin. DFT starts from a learned potential's guess (PET-MAD or PET-OMat) where that lies near the starting structure, and from the starting structure too where the guess goes far. A few collinear magnetic orders are tried wherever a moment survives, and the relaxation keeps the starting symmetry unless such an order lowers it. All this is at 0 K, for perfectly ordered crystals, without zero-point energy, spin–orbit coupling or a Hubbard U. VASP gives the energies, forces and stresses, and our own optimiser moves the atoms and the cell, with the stress corrected for the finite cutoff.", "caveats": ["Spin–orbit coupling, which is left out, may narrow or close this gap. In our tests on 266 insulators with bismuth, pooled over methods from PBE and r²SCAN to hybrids and G₀W₀, it took 0.45 eV off the gap in the median, and up to 1.7."]}, "structure": {"cell": {"a": 13.109, "b": 3.996, "c": 14.581, "beta": 116.54}, "sites": [["Bi", "4i", 0.2149, 0, 0.3678], ["Bi", "4i", 0.3472, 0, 0.1431], ["Cd", "2a", 0, 0, 0], ["Cd", "2c", 0, 0, 0.5], ["S", "4i", 0.0052, 0, 0.1765], ["S", "4i", 0.1735, 0, 0.6827], ["S", "4i", 0.3336, 0, 0.9554], ["S", "4i", 0.3938, 0, 0.5599]], "relaxed_in": "vdW-DF3-opt2", "starting_structure": "a calculated one from the Open Quantum Materials Database", "before_relaxation": {"space_group": "C2/m", "cell": {"a": 13.383, "b": 4.022, "c": 14.665, "beta": 116.51}, "sites": [["Bi", "4i", 0.2178, 0, 0.3686], ["Bi", "4i", 0.3482, 0, 0.1395], ["Cd", "2a", 0, 0, 0], ["Cd", "2c", 0, 0, 0.5], ["S", "4i", 0.0026, 0, 0.1753], ["S", "4i", 0.1722, 0, 0.6798], ["S", "4i", 0.332, 0, 0.9537], ["S", "4i", 0.389, 0, 0.5576]]}}, "values": {"volume_Å3_per_atom": 24.41, "density_g_per_cm3": 6.4, "formation_energy_eV_per_atom": -0.487, "band_gap_eV": 1.23, "least_direct_gap_eV": 1.37, "magnetic_order": "none"}, "notes_on_the_results": {"notes": ["Relaxed Bi₂CdS₄: space group C2/m, 14 atoms in the primitive cell, 24.41 Å³ per atom, 6.40 g/cm³", "Neighbours: Bi1 has 6 S (1 at 2.73, 2 at 2.76 and 3 at 2.91 Å) [BiS₆ octahedron, angles 87 to 97°]. Bi2 has 7 S (5 at 2.66 to 2.94 and 2 at 3.34 Å). Cd1 and Cd2 have 6 S at 2.54 to 2.81 Å [CdS₆ octahedron, uneven bonds, angles 84 to 96°]. S1 has 1 Cd at 2.54 Å and 3 Bi (2 at 2.76 and 1 at 2.91 Å). S2 has 1 Cd at 2.62 Å and 4 Bi (2 at 2.76 and 2 at 3.34 Å). S3 and S4 have 3 Bi at 2.66 to 2.94 Å and 2 Cd at 2.79 to 2.81 Å. The shortest Bi–Cd distance is 3.90 Å, Bi–Bi 4.00 Å and Cd–Cd 4.00 Å.", "Formation energy: −0.487 eV per atom, from rhombohedral Bi (space group R-3m), hcp Cd (space group P6_3/mmc) and orthorhombic S₈ (space group Fddd).", "Magnetism: no moments survive from a start with parallel spins.", "Band gap (vdW-DF3-opt2): 1.23 eV, indirect, from a point near k = (0, 0.31, 0) to a point near k = (0.7, 0, 0.02). The least direct gap is 1.37 eV, at a point near k = (0.7, 0, −0.04). Spin–orbit coupling, which is left out, may narrow or close this gap. In our tests on 266 insulators with bismuth, pooled over methods from PBE and r²SCAN to hybrids and G₀W₀, it took 0.45 eV off the gap in the median, and up to 1.7. Here k is in the reciprocal axes of the conventional cell."]}, "run_times": {"this_calculation": ["The learned potential PET-MAD, first guess at the structure, which DFT may not use (14 atoms): 14 s on 4 vCPUs (AMD EPYC).", "VASP, vdW-DF3-opt2 single point, 2 runs (14 atoms): 83 s (25 k-points, spin-polarised, light settings) and 2.5 min (80 k-points) on 16 vCPUs.", "The learned potential PET-OMat, finite-difference Hessian to precondition DFT's relaxation (14 atoms): 9 s on 4 vCPUs (AMD EPYC).", "VASP, vdW-DF3-opt2 relaxation (14 atoms, 25 k-points, 5 steps): 7.0 min on 16 vCPUs (Intel Xeon).", "VASP, vdW-DF3-opt2 single point with band energies (14 atoms, 36 k-points, bands at 188 k-points): 6.9 min on 16 vCPUs (Intel Xeon).", "Together these used 4.7 vCPU-hours."]}}